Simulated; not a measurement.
{"formula": "AgCuGa2O4", "space_group": "P-6m2", "property": "point defect", "of": {"defect": "O vacancy", "site": ["O", "2g", 0, 0, 0.1763]}, "method": {"name": "DD-RSH-CAM supercell at one k-point, with the atoms held where r²SCAN left them after a search in PBEsol, and corrected for its size", "program": "VASP 6.6.1, with our DFT code for the band gap and the permittivities, and pydefect 0.10.1 for the correction", "known_error": "Seven anion vacancies' levels were 0.2 eV from measured ones on average."}, "notes": ["The remaining notes are on the crystal's structure and ground state.", "r²SCAN binds monovalent Cu in oxides too weakly against divalent Cu and the metal, by about 0.1 eV for each Cu atom in our test against measurement. So it makes Cu₂O unstable against CuO and Cu, though the real one is stable.", "r²SCAN puts Cu's and Ag's filled d levels too high, so such a compound's gap is typically 0.8 to 1.5 eV too narrow, and can close."], "caution": "Some of these results are doubtful; see the notes after them.", "values": {"host_band_gap_eV": 2.28, "stable_charges": [2, 1, 0], "further_charges_may_be_stable": true, "transition_levels": [{"charges": "+2/+1", "above_valence_band_eV": 0.41, "below_conduction_band_eV": 1.87}, {"charges": "+1/0", "above_valence_band_eV": 0.98, "below_conduction_band_eV": 1.3}]}, "structure": {"cell": {"a": 2.976, "c": 11.924}, "sites": [["Ag", "1a", 0, 0, 0], ["Cu", "1d", "1/3", "2/3", 0.5], ["Ga", "2i", "2/3", "1/3", 0.2605], ["O", "2g", 0, 0, 0.1763], ["O", "2h", "1/3", "2/3", 0.3449]], "relaxed_in": "r²SCAN", "starting_structure": "a calculated one from the Open Quantum Materials Database"}, "ground_state": {"method": "r²SCAN", "program": "our DFT code", "energy_above_hull_meV_per_atom": 31, "magnetic_order": "none"}, "notes_on_the_results": {"notes": ["Charges from +2 to 0 were calculated, in a supercell of 96 atoms whose images lie 10.3 Å apart. There, at one mean-value k-point, away from Γ, VASP relaxed eight defect structures with PBEsol, and then, with r²SCAN, the best at each charge that the defect held. A relaxation stops, often at its first step in the second functional, once it is predicted to gain under 4 meV more in the first or 8 meV in the second, and that gain is counted. One that runs out of steps may have up to 50 meV left. The size correction (after Kumagai and Oba) uses a static permittivity of 7.6 to 11.6 by axis. Of two sites it is on the one that is lowest at a charge of +2, by 0.32 eV in PBEsol. Its other charges were started only there, and on another site its levels may differ.", "VASP then ran DD-RSH-CAM on three of the defect's structures and on the perfect cell, with the atoms held. Those are the states that were stable in r²SCAN or might become so, and the hybrid hasn't tested any other charge. The valence-band top is the perfect cell's highest level, moved by r²SCAN's step from its k-point to the true top, and the gap of 2.3 eV is DD-RSH-CAM's by our DFT code. DD-RSH-CAM's share of exact exchange falls from 100% at short range to 18% at long range, which is the inverse of the crystal's electronic permittivity, and is half way between at 0.3 Å. In our tests DD-RSH-CAM gives Cu₂O its measured gap, but makes those of CuCl, CuBr and CuI 0.5 to 0.8 eV too wide.", "As the Fermi level rises through the gap, the defect's charge goes from +2 to +1, then 0. (+2/+1) lies 0.41 eV above the valence-band top and 1.87 eV below the conduction-band bottom. (+1/0) lies 0.98 eV above the valence-band top and 1.30 eV below the conduction-band bottom. No negative state was found to be stable in the gap.", "Counting from the valence-band top, the study from r²SCAN's energies, in HSE06's gap of 1.6 eV, has (+1/0) at 0.46 eV. That puts (+1/0) 1.18 eV below HSE06's conduction-band bottom. Not all of that study's levels are settled.", "At a charge of +2, its 3 nearest Ga (at first 1.99 Å away) move about 0.2 Å outwards, and its nearest Ag (at first 2.10 Å away) moves about 0.1 Å inwards. At a charge of +1, with one unpaired electron, its 3 nearest Ga (at first 1.99 Å away) move about 0.1 Å outwards, and its nearest Ag (at first 2.10 Å away) moves about 0.25 Å inwards. At a charge of 0, its 3 nearest Ga (at first 1.99 Å away) move by under 0.05 Å on average, and its nearest Ag (at first 2.10 Å away) moves about 0.65 Å inwards.", "No run was made at a negative charge, since the search stops where PBEsol shows no level of the defect's own for more electrons, so such a state isn't ruled out."]}, "run_times": {"this_property": ["Our DFT code, r²SCAN DFPT permittivity and Born charges with their ground state (8 atoms, 363 k-points, further k-points of its own for the field's response): 15 s on 16 vCPUs (AMD EPYC).", "Our DFT code, RPA@r²SCAN dielectric matrix at one q-point with its ground state (8 atoms, 9 k-points, 821 empty bands, 150 eV screening cutoff): 13 s on 4 vCPUs (AMD EPYC).", "Our DFT code, DD-RSH-CAM single point (8 atoms, 243 k-points): 43 s on 16 vCPUs (Intel Xeon).", "Our DFT code, DD-RSH-CAM's screened stand-in single point with band energies (8 atoms, 243 k-points, bands at 4 k-points): 67 s on 16 vCPUs (AMD EPYC).", "Our DFT code, r²SCAN single point (8 atoms, 128 k-points): 8 s on 4 vCPUs (AMD EPYC).", "Our DFT code, HSE06 single point with band energies (8 atoms, 243 k-points, bands at 4 k-points): 70 s on 16 vCPUs (AMD EPYC).", "Our DFT code, r²SCAN single point with band energies (8 atoms, 300 k-points, bands at 4 k-points): 6 s on 4 vCPUs (AMD EPYC).", "Our DFT code, r²SCAN DFPT Γ-point phonons, permittivity and Born charges with their ground state (8 atoms, 363 k-points, further k-points of its own for the field's response): 34 s on 16 vCPUs (AMD EPYC).", "pydefect, finite-size charge corrections, 9 runs: 2 to 3 s each on 4 vCPUs, summing to 22 s.", "Its runs, timed or not, include those on the perfect crystal, and the semilocal search for the defect's structures."]}}